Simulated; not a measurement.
{"formula": "TiTa4Nb3", "space_group": "Pmmm", "property": "plasma frequency and Fermi velocity", "method": {"name": "r²SCAN", "program": "The DFT code and BoltzTraP2 26.3.1", "known_error": "In our tests on 28 metals, its plasma frequencies missed the measured ones by 13% in the median and were mostly too high, most of all in the magnets Fe and FeSn, at 1.7 and 2.6 times the measured."}, "notes": ["BoltzTraP2 interpolated the bands from 5960 irreducible k-points. The sums over the Fermi surface are at 300 K, without spin–orbit coupling. The plasma frequency is Drude's, unscreened. All electrons are taken to have one mean free path λ, which isn't calculated. Correlations that make electrons heavier are left out.", "These are the figures of the magnetic order that is given, and can change much with that order."], "caution": "The crystal's structure or ground state is in some doubt; see the notes after the results.", "structure": {"cell": {"a": 3.305, "b": 4.658, "c": 9.301}, "sites": [["Ti", "1a", 0, 0, 0], ["Ta", "1f", 0.5, 0.5, 0], ["Ta", "1h", 0.5, 0.5, 0.5], ["Ta", "2s", 0.5, 0, 0.2526], ["Nb", "1c", 0, 0, 0.5], ["Nb", "2r", 0, 0.5, 0.2452]], "relaxed_in": "r²SCAN", "starting_structure": "a calculated one from the Alexandria database"}, "values": {"plasma_frequency_eV": 5.66, "rms_fermi_velocity_1e5_m_per_s": 4.1, "resistivity_times_mean_free_path_1e-16_ohm_m2": 6.9, "lowest_plasma_frequency_eV": 4.53, "highest_plasma_frequency_eV": 6.96, "resistivity_times_mean_free_path_along_best_axis_1e-16_ohm_m2": 4.75, "resistivity_times_mean_free_path_along_worst_axis_1e-16_ohm_m2": 10.4}, "ground_state": {"method": "r²SCAN", "program": "dft", "energy_above_hull_meV_per_atom": 31, "magnetic_order": "antiferromagnetic", "kind_of_order_is_decided_in_this_method": false}, "notes_on_the_results": {"notes": ["The plasma frequency is 6.96 eV along a, 5.23 along b and 4.53 along c, with a root mean square of 5.66. On their own k-mesh, these sums have 1.31 states per eV and atom at the Fermi level.", "The resistivity times λ is 4.75 × 10⁻¹⁶ Ω m² along a, 7.80 along b and 10.4 along c, with a harmonic mean of 6.90.", "The remaining notes are on the crystal's structure and ground state.", "The magnetic order is undecided, since the lowest states are too close to rank with confidence. Only some starts reach its moments, and DFT often gives such a metal moments that the real one lacks, so this one's may not be real."]}, "run_times": {"this_property": ["r²SCAN single point with band energies, 29 runs (16 atoms, 320 k-points, spin-polarised): from 48 s (bands at 60 k-points) to 2.0 min (bands at 425 k-points) on 16 vCPUs (AMD EPYC), summing to 44 min.", "BoltzTraP2, band interpolation and Boltzmann transport, 5 runs (16 atoms, 40 bands): from 6 s (60 irreducible k-points) to 38 s (2,180 irreducible k-points) on 4 vCPUs (AMD EPYC), summing to 79 s.", "BoltzTraP2, band interpolation and Boltzmann transport (16 atoms, 40 bands, 5,960 irreducible k-points): 2.8 min on 32 vCPUs (AMD EPYC).", "Together these used 13 vCPU-hours."]}}